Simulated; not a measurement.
{"formula": "Cu5Au", "space_group": "Cmmm", "property": "optical response and colour of a metal", "method": {"name": "r²SCAN", "program": "dft", "known_error": "In our tests on 21 metals, its reflectance near 633 nm missed the measured one by 4 percentage points in the median, but by 19 to 28 in copper, TiN and AuAl₂, and in an earlier test by 38 in VN."}, "notes": ["The spectrum is that of independent particles, without local fields or spin–orbit coupling. The free electrons' damping isn't calculated, but taken as 0.1 eV. The transitions between bands are smeared by 0.1 eV, and their lifetimes, which would smooth peaks and dips, are left out.", "A reflectance is a flat surface's at normal incidence, and the colour is that of its mirror reflection in daylight. They and ε are means over polarisations. The film is free-standing and has that mean ε, and the sunlight is AM1.5G. The sphere is far smaller than the wavelength, and a value for a range is a mean over photon energy.", "r²SCAN puts the filled d bands of Cu too high, so any transitions from them begin too low, in a true metal by some tenths of an eV.", "The lowest plasmon is taken as the first energy at which ε₁ rises through zero with an ε₂ under 2, or under 5 if that zero is sharp."], "values": {"unscreened_plasma_energy_of_free_electrons_eV": 8.15, "least_unscreened_plasma_energy_over_polarisations_eV": 7.95, "polarisation_of_plasmon_and_onset": "none, as they are those of the mean ε", "lowest_plasmon_eV": null, "interband_onset_eV": null, "reflectance_percent": {"450 nm": 55, "550 nm": 65, "633 nm": 70, "650 nm": 71}, "permittivity_at_633_nm": {"ε1": -10, "ε2": 9.1}, "interband_ε2": {"0.5 eV": 54, "0.75 eV": 17, "1 eV": 6.4, "1.25 eV": 3.0, "1.5 eV": 1.7, "2 eV": 8.4, "3 eV": 7.3, "5 eV": 5.6}, "plasmonic_quality_−ε1/ε2_at_633_nm": 1.1, "colour_CIELAB": {"L*": 85, "a*": 0, "b*": 9, "C*": 9}, "sunlight_absorbed_by_an_opaque_piece_percent": 21, "daylight_through_a_10_nm_film_percent": 39, "width_of_hyperbolic_range_eV": 0.0, "absorption_of_a_small_sphere_in_water_um2_per_um3": {"400 to 700 nm": 28, "700 to 1350 nm": 1.5}, "mean_interband_ε2_from_800_to_2500_nm": 12}, "structure": {"cell": {"a": 3.688, "b": 11.039, "c": 3.689}, "sites": [["Cu", "2a", 0, 0, 0], ["Cu", "4i", 0, 0.3276, 0], ["Cu", "4j", 0, 0.1725, 0.5], ["Au", "2c", 0.5, 0, 0.5]], "relaxed_in": "r²SCAN", "starting_structure": "a calculated one from the Alexandria database"}, "ground_state": {"method": "r²SCAN", "program": "dft", "energy_above_hull_meV_per_atom": 8, "magnetic_order": "none"}, "notes_on_the_results": {"notes": ["The free electrons' plasma energy is 8.15 eV (7.9 along a, 8.4 along b and 8.1 along c). The mean ε₁ first rises through zero at 9.07 eV, but with an ε₂ of 2.4 that is too damped to count as a plasmon. With such a loss a zero counts only if its width is under a fifth of its energy, and this one's width is more than that energy. The mean ε has no plasmon up to 23 eV.", "Up to 8 eV, the mean ε₂ of the transitions between bands has a local peak of 8.4 at 2.1 eV. It is already over 1 at 0.3 eV, the lowest energy that is looked at, so no onset is given.", "The absorption of a small sphere of it in water has no strong, clear peak between 0.5 and 5 eV, but rises to 84 μm² per μm³ by 5 eV. The sphere's plasmon needs ε₁ near −3.5 and a small ε₂."]}, "run_times": {"this_property": ["r²SCAN single point with independent-particle optics (6 atoms, 768 k-points, 85 bands, k·p interpolation between the k-points): 1.7 min on 4 vCPUs (AMD EPYC)."]}}